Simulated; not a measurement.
{"material": "amorphous La₀.₉Zn₀.₁O₁.₄₅ on Ga₂AsP", "family": "amorphous insulators on silicon, germanium and other cubic channels", "design": {"channel": "Ga2AsP", "host": "La", "guest": "Zn", "share": 0.1, "nitrogen": 0}, "what": "one cell of amorphous La₀.₉Zn₀.₁O₁.₄₅", "formula": "La34Zn4O55", "method": "Quenched from the melt with the learned potential PET-MAD, which also gave the vibrations, and relaxed with its cell in r²SCAN (our DFT code). The gap with vibrations is from one snapshot, so its difference from the gap at rest is noisy. A gap is at Γ. It passes over one filled level for every 20 anions, and up to as many empty ones that are spread over fewer than ten atoms. The optical permittivity is from r²SCAN in VASP.", "check_against_measurements": {"summary": "This method failed its check, against internal photoemission from one group on 12 channels and photoemission from seven groups on silicon. Between channels, a change in the insulator's conduction edge over the channel's valence edge was 0.68 eV off (root mean square), where 0.5 was allowed and predicting no change gives 0.70. A change of insulator was 0.69 eV off for electrons, against 0.64, and 0.87 for holes, against 0.92. Without silica, both were about twice as far off as predicting no change. Against internal photoemission, the conduction edges of insulators other than silica lay 0.5 eV too low on silicon, on average, and 0.5 eV too high on germanium. Barriers for holes were 0.7 eV too high on average, and Al₂O₃'s and HfO₂'s on silicon 0.9 to 2.3 eV too high. Nine of the alloy channels weren't compared, SiGe among them. The channel's gap, which the barrier for electrons subtracts, is unchecked, as are the density, the permittivity and the bonds.", "properties": {}}, "caveats": ["By our own rule, a cell is partly crystallised if its cations' strongest Bragg peak is over half a perfect crystal's. Glassy ones have 0.15 to 0.4 of it, and some lie between.", "The hybrid's gaps of these glasses can miss those of real films by about 2 eV either way. Silica's is 9.9 eV against a measured 8.9 (Afanas'ev and Stesmans, 2000)."], "quench_ps": 14.1, "partly_crystallised": true, "density_g_cm3": 6.18, "optical_permittivity_zz": 4.108, "gap_ev": {"r2scan": 3.78, "hse06": 4.783, "dielectric_dependent_pbe0": 5.455, "dielectric_dependent_pbe0_with_vibrations": 5.314}, "cations": {"La": {"anions_around": 6.471, "median_bond_angstrom": 2.47}, "Zn": {"anions_around": 4.0, "median_bond_angstrom": 1.997}}, "largest_force_left_ev_angstrom": 0.053, "structure_from_learned_potential": {"lattice_angstrom": [[11.613, 0.0, 0.0], [0.0, 11.613, 0.0], [0.0, 0.0, 11.613]], "sites_fractional": [["O", 0.6872, 0.5391, 0.2035], ["O", 0.8997, 0.851, 0.6382], ["La", 0.2624, 0.057, 0.6178], ["La", 0.7344, 0.8657, 0.5217], ["La", 0.5203, 0.5139, 0.3231], ["La", 0.7434, 0.3169, 0.5345], ["Zn", 0.7269, 0.5861, 0.5695], ["O", 0.5668, 0.2856, 0.1637], ["La", 0.0261, 0.1661, 0.4467], ["O", 0.2157, 0.8015, 0.3518], ["O", 0.3728, 0.4198, 0.7021], ["La", 0.4965, 0.1503, 0.3632], ["La", 0.5441, 0.1168, 0.7359], ["La", 0.7553, 0.3306, 0.2212], ["O", 0.4028, 0.3467, 0.3577], ["O", 0.3009, 0.5749, 0.492], ["O", 0.3833, 0.2897, 0.0057], ["La", 0.3341, 0.649, 0.9971], ["O", 0.9603, 0.191, 0.2491], ["La", 0.3837, 0.7856, 0.4722], ["La", 0.842, 0.6622, 0.2833], ["O", 0.4387, 0.6871, 0.2987], ["O", 0.6364, 0.1493, 0.9192], ["Zn", 0.1479, 0.8305, 0.7214], ["O", 0.9576, 0.8496, 0.2487], ["O", 0.1562, 0.0182, 0.4426], ["O", 0.8941, 0.501, 0.8694], ["La", 0.5368, 0.801, 0.7598], ["O", 0.4374, 0.9471, 0.3494], ["O", 0.6278, 0.7749, 0.0113], ["O", 0.6954, 0.1971, 0.3748], ["O", 0.3512, 0.1391, 0.2151], ["O", 0.9022, 0.2103, 0.603], ["O", 0.0878, 0.7053, 0.6278], ["La", 0.0103, 0.5161, 0.5012], ["La", 0.7518, 0.305, 0.8967], ["La", 0.8222, 0.004, 0.2554], ["La", 0.2547, 0.6042, 0.7082], ["O", 0.6935, 0.6473, 0.7308], ["O", 0.2289, 0.5157, 0.9028], ["O", 0.8997, 0.1692, 0.8553], ["La", 0.2158, 0.6147, 0.2846], ["O", 0.6098, 0.4566, 0.9345], ["La", 0.276, 0.3135, 0.8437], ["La", 0.281, 0.9542, 0.9089], ["O", 0.8971, 0.998, 0.4498], ["O", 0.3774, 0.9063, 0.0904], ["O", 0.1199, 0.4291, 0.1768], ["O", 0.5595, 0.7844, 0.5636], ["O", 0.1215, 0.3543, 0.408], ["O", 0.3429, 0.1243, 0.8032], ["La", 0.2513, 0.9669, 0.2386], ["La", 0.9974, 0.3329, 0.7374], ["O", 0.7169, 0.8334, 0.3161], ["O", 0.6118, 0.4824, 0.5175], ["O", 0.1282, 0.4571, 0.6595], ["O", 0.198, 0.7713, 0.8737], ["O", 0.8634, 0.7893, 0.9026], ["O", 0.167, 0.6739, 0.1008], ["Zn", 0.011, 0.3583, 0.2756], ["O", 0.1423, 0.9986, 0.0541], ["La", 0.9109, 0.0314, 0.7074], ["O", 0.1095, 0.9869, 0.7478], ["O", 0.9097, 0.6387, 0.0943], ["La", 0.7205, 0.9471, 0.9488], ["La", 0.0364, 0.8371, 0.4494], ["O", 0.4969, 0.96, 0.8743], ["Zn", 0.5088, 0.4019, 0.0538], ["O", 0.6459, 0.2971, 0.7129], ["O", 0.8771, 0.4219, 0.3618], ["O", 0.4346, 0.6411, 0.8127], ["La", 0.2879, 0.363, 0.5265], ["O", 0.0939, 0.3068, 0.922], ["La", 0.0122, 0.8209, 0.0524], ["O", 0.8659, 0.3245, 0.061], ["La", 0.0455, 0.5003, 0.0077], ["O", 0.8826, 0.9939, 0.059], ["O", 0.3972, 0.5017, 0.1424], ["O", 0.0352, 0.6436, 0.3578], ["O", 0.3225, 0.8519, 0.6657], ["La", 0.0011, 0.1604, 0.0345], ["La", 0.5447, 0.8342, 0.1983], ["La", 0.7414, 0.6152, 0.9883], ["La", 0.5537, 0.4863, 0.7336], ["O", 0.1546, 0.2228, 0.6273], ["La", 0.2952, 0.3271, 0.1875], ["O", 0.834, 0.6807, 0.4926], ["O", 0.6943, 0.9764, 0.7134], ["O", 0.6384, 0.0081, 0.1392], ["O", 0.8591, 0.4639, 0.6234], ["La", 0.4893, 0.1152, 0.0515], ["O", 0.4311, 0.1606, 0.5523], ["La", 0.9007, 0.6789, 0.7374]]}, "structure_after_r2scan": {"lattice_angstrom": [[11.729, -0.03, 0.117], [-0.03, 11.526, -0.155], [0.117, -0.155, 11.659]], "sites_fractional": [["O", 0.6893, 0.542, 0.2034], ["O", 0.8978, 0.8519, 0.6393], ["La", 0.2601, 0.0595, 0.6138], ["La", 0.7337, 0.8626, 0.5291], ["La", 0.5258, 0.5093, 0.325], ["La", 0.7427, 0.3141, 0.5333], ["Zn", 0.7325, 0.5818, 0.5751], ["O", 0.5627, 0.2996, 0.1692], ["La", 0.0248, 0.1675, 0.4436], ["O", 0.2248, 0.8008, 0.3607], ["O", 0.3697, 0.4207, 0.7036], ["La", 0.4983, 0.1464, 0.3617], ["La", 0.5412, 0.1143, 0.7373], ["La", 0.7543, 0.3309, 0.2171], ["O", 0.4059, 0.3423, 0.3647], ["O", 0.3099, 0.5826, 0.495], ["O", 0.3837, 0.2917, 0.0068], ["La", 0.324, 0.653, 0.0033], ["O", 0.9476, 0.1868, 0.2532], ["La", 0.3959, 0.7919, 0.4784], ["La", 0.8425, 0.6641, 0.2835], ["O", 0.4535, 0.6865, 0.308], ["O", 0.6345, 0.1602, 0.9206], ["Zn", 0.1374, 0.8372, 0.7198], ["O", 0.9589, 0.8488, 0.2572], ["O", 0.1537, 0.0226, 0.4335], ["O", 0.9032, 0.5021, 0.8661], ["La", 0.5547, 0.8012, 0.7869], ["O", 0.4403, 0.9442, 0.338], ["O", 0.6351, 0.7786, 0.999], ["O", 0.6937, 0.1968, 0.3714], ["O", 0.3532, 0.1348, 0.2114], ["O", 0.8999, 0.2172, 0.6068], ["O", 0.0824, 0.7067, 0.6271], ["La", 0.0074, 0.5216, 0.4941], ["La", 0.7597, 0.3045, 0.8855], ["La", 0.821, 0.0051, 0.2649], ["La", 0.2536, 0.615, 0.7106], ["O", 0.6978, 0.6445, 0.7383], ["O", 0.2157, 0.5172, 0.8974], ["O", 0.8752, 0.1341, 0.8778], ["La", 0.2282, 0.6174, 0.2957], ["O", 0.6122, 0.4545, 0.9333], ["La", 0.2749, 0.317, 0.8497], ["La", 0.2768, 0.955, 0.9063], ["O", 0.8985, 0.0034, 0.4584], ["O", 0.3618, 0.859, 0.0865], ["O", 0.1074, 0.3507, 0.1347], ["O", 0.559, 0.7959, 0.5862], ["O", 0.137, 0.3777, 0.3818], ["O", 0.336, 0.1265, 0.7943], ["La", 0.2552, 0.9586, 0.2364], ["La", 0.0039, 0.3456, 0.7267], ["O", 0.7135, 0.8322, 0.3191], ["O", 0.6147, 0.4812, 0.5192], ["O", 0.1289, 0.4661, 0.6463], ["O", 0.1834, 0.7766, 0.8746], ["O", 0.8745, 0.7965, 0.9054], ["O", 0.1595, 0.6552, 0.1106], ["Zn", 0.0121, 0.3536, 0.2687], ["O", 0.1478, 0.0043, 0.0572], ["La", 0.9129, 0.0356, 0.7052], ["O", 0.1057, 0.9964, 0.7448], ["O", 0.9077, 0.6393, 0.0929], ["La", 0.7417, 0.9673, 0.9527], ["La", 0.0381, 0.8392, 0.4501], ["O", 0.4869, 0.9698, 0.8833], ["Zn", 0.507, 0.4084, 0.0534], ["O", 0.643, 0.2966, 0.7094], ["O", 0.8811, 0.4212, 0.3546], ["O", 0.4319, 0.6473, 0.8163], ["La", 0.2857, 0.3727, 0.5253], ["O", 0.0833, 0.2939, 0.8961], ["La", 0.0137, 0.8198, 0.0563], ["O", 0.8617, 0.3296, 0.0548], ["La", 0.0412, 0.4919, 0.0111], ["O", 0.8894, 0.9914, 0.075], ["O", 0.3907, 0.5055, 0.1472], ["O", 0.04, 0.6455, 0.3551], ["O", 0.3013, 0.853, 0.6585], ["La", 0.0038, 0.1649, 0.0397], ["La", 0.5477, 0.8308, 0.1924], ["La", 0.7436, 0.6146, 0.9873], ["La", 0.5505, 0.4855, 0.7352], ["O", 0.1516, 0.2278, 0.6039], ["La", 0.2953, 0.3237, 0.1951], ["O", 0.8332, 0.6798, 0.4912], ["O", 0.6953, 0.9781, 0.7209], ["O", 0.6392, 0.0129, 0.1411], ["O", 0.8582, 0.4673, 0.6205], ["La", 0.4959, 0.1226, 0.0521], ["O", 0.4424, 0.1368, 0.5526], ["La", 0.9048, 0.6821, 0.7417]]}, "run_times": ["r²SCAN and HSE06 on the channel's crystal in our DFT code (8 atoms): 49 s on 16 vCPUs (AMD EPYC).", "melt, quench and vibrations of the glass with PET-MAD, 6 runs (93 atoms): 1,707 to 2,538 s each on 4 vCPUs (AMD EPYC).", "r²SCAN relaxation of the glass in our DFT code, 6 runs (93 atoms): 210 to 1,555 s each on 16 vCPUs (AMD EPYC, Intel Xeon).", "levels of the glass in our DFT code, once with HSE06 and twice with dielectric-dependent PBE0, 6 runs (93 atoms): 296 to 939 s each on 16 vCPUs (AMD EPYC, Intel Xeon).", "melt and quench of the insulator on the channel with PET-MAD, 10 runs (215 atoms): 622 to 1,944 s each on 16 vCPUs (AMD EPYC, Intel Xeon).", "r²SCAN relaxation of the stack in our DFT code, 10 runs (215 atoms): 263 to 791 s each on 16 vCPUs (AMD EPYC, Intel Xeon)."]}